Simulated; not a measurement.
{"title": "The resistivity that dilute Cl adds to Ru2Si", "method": "Plane-wave PAW DFT in our DFT code, at 570 eV with a Fermi–Dirac smearing of 0.1 eV. In a small cell of 72 sites, r²SCAN relaxed each defect from one or more shaken starts with no symmetry, and the lowest end was searched for lower electronic and magnetic states in each functional but LAK, which is run without spin, and only where r²SCAN finds no moment. A moment that gains under 0.01 eV is dropped. That form, and up to two within 0.2 eV of it, were then relaxed with their symmetry held in a large cell of 192 sites at the crystal's own lattice, which chose between them. The resistivity is that of a lone defect in the infinite metal, to all orders in the large cell's self-consistent potential (on 3×3×3 k-points), and is averaged over its equivalent sites and orientations. One at.% is one defect for each 100 of the crystal's atoms. PBEsol, RPBE and LAK take the same structure, scaled to their own volume of the crystal. It's the cold, dilute limit, with no phonons, clusters or Kondo effect, and with no spin–orbit coupling unless that is named.", "our tests": "In our r²SCAN tests on about ten symmetric defects in six good metals, a denser mesh or a smearing of 0.04 eV changed the resistivity by at most 2%, and a cell of half the size by at most 4% (or 5% for one very weak scatterer). On 28 impurities' places, about twice as many fresh starts of the same kinds found nothing lower by more than about 0.01 eV, but other kinds of start often did. The functionals' spread is no bound on the error. Every guest between the sites also had a separate search, which began with it in a host atom's place. That found a lower form for about one in twelve, all in compounds, and their records give that form or tell of it. About half of all the guests between the sites also had a wider search in VASP, which led to a form lower than ours for about 4% of them, so some of the rest probably have one too. Where H, B, C, N, O, F, P, S, Cl or Ar stands for a host atom, it was also searched from farther off that site. That found a lower form or pair at about one site in five, as their records say. Other guests had that search only in a few roomy hosts. About 600 of the searched sites also had a wider search in VASP, which led to a still lower form or pair at about 4% of them, so some of the rest probably have one too.", "lab check": "This method passed its lab check on elemental metals. The main method differed from the measured residual resistivities of 67 solutes and vacancies, in 12 elemental metals, by 30% on average, where our limit for passing is 35%. The 6 vacancies were off by a factor of 1.6 on average (5 too high), and the 12 solutes in cobalt by a factor of 1.6 on average (11 too low). The worst was a magnetic solute, too low by a factor of 4.9 in r²SCAN, but within a quarter in three other functionals. The main method differed from 6 less certain values, among them Ru's only two, by a factor of 2.3 on average. We found no measurement for Rh, Ir or a compound.", "host": {"formula": "Ru2Si", "structure": "space group Pnma", "space group": "Pnma (62)", "a, b and c in r²SCAN, Å": [5.267, 4.006, 7.392]}, "defects": [{"defect": "Cl between the sites", "the added resistivity in the dilute limit, in µΩ·cm per at.%, as a mean over directions": {"r²SCAN": 53.3, "PBEsol": 51.9, "RPBE": 52.9, "LAK": 55.3}, "the methods' range, as % of their mean": 6, "that resistivity along each axis, in r²SCAN": {"a": 74.5, "b": 27.6, "c": 57.7}, "that resistivity from the small cell, in r²SCAN": {"relaxed": 52.4}, "the relaxed defect, in r²SCAN": {"nearest atoms' distances from it, Å (and those of their sites in the perfect crystal)": ["1 Si at 2.08 (1.16)", "1 Ru at 2.17 (1.90)", "1 Ru at 2.22 (2.14)", "2 Ru at 2.26 (2.02)"], "largest move of a host atom, Å": 0.93, "swelling of the crystal at a fixed number of sites, Å³, from the stress": 20.7, "Bader charge, e": -0.82, "host atoms' median Bader charges, e": {"Si": 0.76}}, "search": {"starts": 8, "of which ended in this form": 2, "next lowest ends, in r²SCAN": [{"eV higher, in the large cell": 0.29, "nearest atoms": {"Ru": 4, "Si": 1}, "shortest distance, Å": 2.12}, {"eV higher, in the large cell": 0.5, "nearest atoms": {"Ru": 4, "Si": 1}, "shortest distance, Å": 2.17}, {"eV higher, in the small cell": 0.28, "nearest atoms": {"Si": 2, "Ru": 4}, "shortest distance, Å": 2.09}]}, "doubts": ["Some of these results are doubtful; see the notes after them."], "notes_on_the_results": {"doubts": ["A host atom has moved 0.93 Å from its site, so the name says only how the defect began, and the method is less reliable for it.", "Its r²SCAN energy of formation is about 0.4 eV lower than in the small cell, and so may not have converged."]}}, {"defect": "Cl on the Si site", "the added resistivity in the dilute limit, in µΩ·cm per at.%, as a mean over directions": {"r²SCAN": 18.2, "PBEsol": 18.1, "RPBE": 18.8, "LAK": 18.7}, "the methods' range, as % of their mean": 4, "that resistivity along each axis, in r²SCAN": {"a": 21.5, "b": 10.2, "c": 22.7}, "that resistivity from the small cell, in r²SCAN": {"relaxed": 18.7, "with the host's atoms left on their sites": 15.5}, "the relaxed defect, in r²SCAN": {"nearest atoms' distances from it, Å (and those of their sites in the perfect crystal)": ["1 Ru at 2.37 (2.39)", "1 Ru at 2.37 (2.42)", "2 Ru at 2.38 (2.36)", "2 Ru at 2.47 (2.52)", "1 Ru at 2.62 (2.63)"], "largest move of a host atom, Å": 0.11, "distance from the site's middle, Å": 0.14, "swelling of the crystal at a fixed number of sites, Å³, from the stress": 2.0, "Bader charge, e": -0.53, "host atoms' median Bader charges, e": {"Si": 0.75}}, "search": {"starts": 2, "of which ended in this form": 2}}, {"defect": "Cl on the Ru site 4c (number 1)", "the added resistivity in the dilute limit, in µΩ·cm per at.%, as a mean over directions": {"r²SCAN": 45.4, "PBEsol": 43.6, "RPBE": 44.9, "LAK": 48.5}, "the methods' range, as % of their mean": 11, "that resistivity along each axis, in r²SCAN": {"a": 58.6, "b": 29.3, "c": 48.5}, "that resistivity from the small cell, in r²SCAN": {"relaxed": 44.6, "with the host's atoms left on their sites": 38.7}, "the relaxed defect, in r²SCAN": {"nearest atoms' distances from it, Å (and those of their sites in the perfect crystal)": ["1 Ru at 2.25 (2.19)", "2 Ru at 2.42 (2.44)", "1 Si at 2.48 (2.11)"], "largest move of a host atom, Å": 0.39, "distance from the site's middle, Å": 0.63, "swelling of the crystal at a fixed number of sites, Å³, from the stress": 6.5, "Bader charge, e": -0.53, "host atoms' median Bader charges, e": {"Si": 0.75}}, "search": {"starts": 2, "of which ended in this form": 1, "next lowest ends, in r²SCAN": [{"eV higher, in the small cell": 0.4, "nearest atoms": {"Ru": 4, "Si": 2}, "shortest distance, Å": 2.29}]}}, {"defect": "Cl on the Ru site 4c (number 2)", "the added resistivity in the dilute limit, in µΩ·cm per at.%, as a mean over directions": {"r²SCAN": 66.3, "PBEsol": 65.1, "RPBE": 66.0, "LAK": 67.8}, "the methods' range, as % of their mean": 4, "that resistivity along each axis, in r²SCAN": {"a": 88.2, "b": 38.5, "c": 72.2}, "that resistivity from the small cell, in r²SCAN": {"relaxed": 67.0, "with the host's atoms left on their sites": 57.7}, "the relaxed defect, in r²SCAN": {"nearest atoms' distances from it, Å (and those of their sites in the perfect crystal)": ["1 Ru at 2.36 (2.20)", "2 Ru at 2.40 (2.45)", "1 Si at 2.52 (2.12)", "2 Si at 2.67 (2.43)", "1 Ru at 2.68 (2.79)"], "largest move of a host atom, Å": 0.43, "distance from the site's middle, Å": 0.63, "swelling of the crystal at a fixed number of sites, Å³, from the stress": 6.9, "Bader charge, e": -0.57, "host atoms' median Bader charges, e": {"Si": 0.76}}, "search": {"starts": 2, "of which ended in this form": 1, "next lowest ends, in r²SCAN": [{"eV higher, in the small cell": 0.23, "nearest atoms": {"Ru": 3, "Si": 3}, "shortest distance, Å": 2.36}]}}], "where it sits": {"about": "Each place's energy over the lowest one's, in eV, with any host atom that it replaces returned to the crystal. Vibrations are left out, and this doesn't say how much dissolves. The energies depend on the host's chemical potentials, and are given at the two outer bounds, where one of its own point defects costs nothing. A compound that forms a second phase first can stop an eV or more short of either. A functional is left out if those defects lack it, or if in it they would form by themselves. A place that is lowest at both bounds is lowest at any composition, and otherwise these don't settle it.", "at the bound that is rich in Ru": {"between the sites": {"r²SCAN": 2.65, "PBEsol": 2.7, "RPBE": 2.4}, "on the Si site": {"r²SCAN": 0.0, "PBEsol": 0.0, "RPBE": 0.0}, "on the Ru site 4c (number 1)": {"r²SCAN": 0.88, "PBEsol": 0.87, "RPBE": 0.61}, "on the Ru site 4c (number 2)": {"r²SCAN": 1.1, "PBEsol": 1.14, "RPBE": 0.85}}, "at the bound that is rich in Si": {"between the sites": {"r²SCAN": 2.46, "PBEsol": 2.51, "RPBE": 2.44}, "on the Si site": {"r²SCAN": 1.19, "PBEsol": 1.16, "RPBE": 1.34}, "on the Ru site 4c (number 1)": {"r²SCAN": 0.0, "PBEsol": 0.0, "RPBE": 0.0}, "on the Ru site 4c (number 2)": {"r²SCAN": 0.22, "PBEsol": 0.27, "RPBE": 0.24}}, "halfway between those": {"between the sites": {"r²SCAN": 2.11, "PBEsol": 2.17, "RPBE": 2.12}, "on the Si site": {"r²SCAN": 0.15, "PBEsol": 0.14, "RPBE": 0.36}, "on the Ru site 4c (number 1)": {"r²SCAN": 0.0, "PBEsol": 0.0, "RPBE": 0.0}, "on the Ru site 4c (number 2)": {"r²SCAN": 0.22, "PBEsol": 0.27, "RPBE": 0.24}}}, "series": ["The resistivity of Cl between the sites in conductors for wiring", "The resistivity of foreign atoms between the sites of Ru2Si", "The resistivity of Cl in place of an atom in conductors for wiring", "The resistivity of foreign atoms on the Si site of Ru2Si", "The resistivity of foreign atoms on the Ru site 4c (number 1) of Ru2Si", "The resistivity of foreign atoms on the Ru site 4c (number 2) of Ru2Si"], "structures, in r²SCAN": {"crystal": {"primitive vectors, Å": [[0.0, -4.0064, 0.0], [-5.2671, 0.0, 0.0], [0.0, 0.0, -7.3918]], "atoms, Å": ["Si -1.0578 -3.0048 -4.4179", "Si -4.2093 -1.0016 -2.9739", "Si -3.6914 -3.0048 -6.6698", "Si -1.5757 -1.0016 -0.722", "Ru -5.1935 -1.0016 -5.2637", "Ru -0.0736 -3.0048 -2.128", "Ru -2.56 -1.0016 -5.8239", "Ru -2.7072 -3.0048 -1.5679", "Ru -3.512 -3.0048 -4.1815", "Ru -1.7552 -1.0016 -3.2103", "Ru -0.8784 -3.0048 -6.9062", "Ru -4.3887 -1.0016 -0.4856"], "supercell, in primitive vectors": [[0, 0, 2], [2, 2, 1], [-2, 2, -1]]}, "Cl between the sites": {"place in the crystal, Å": [0.157, -1.002, -2.248], "nearest atoms, from there": ["Cl 0 0 0", "Si 1.462 0 -1.474", "Ru 0.81 0 2.017", "Ru -1.988 0 -0.987", "Ru -0.277 -2.237 0.12", "Ru -0.277 2.237 0.12", "Si -2.036 0 1.707", "Ru -0.121 0 -3.149", "Ru 2.393 -2.037 0.689", "Ru 2.393 2.037 0.689", "Si -1.24 -2.014 -2.247", "Si -1.24 2.014 -2.247", "Ru 1.626 -2.168 -1.993", "Ru 1.626 2.168 -1.993", "Ru -1.05 -1.985 2.741", "Ru -1.05 1.985 2.741", "Ru -2.887 -2.03 0.672", "Ru -2.887 2.03 0.672", "Ru 3.6 0 -0.869", "Si 3.412 0 1.597", "Si 1.45 -2.049 3.011", "Si 1.45 2.049 3.011", "Si 0.964 -4.105 -0.701", "Si 0.964 4.105 -0.701", "Ru 2.596 0 -3.612", "Ru -0.083 0 4.463"]}, "Cl on the Si site": {"place in the crystal, Å": [-1.058, -3.005, -4.418], "nearest atoms, from there": ["Cl -0.041 0 0.136", "Ru 1.117 -1.973 -0.796", "Ru 1.117 1.973 -0.796", "Ru -2.415 0 0.194", "Ru -0.726 -2.005 1.223", "Ru -0.726 2.005 1.223", "Ru 0.995 0 2.268", "Ru 0.13 0 -2.474", "Ru 2.927 0 0.23", "Ru -1.522 -2.079 -1.446", "Ru -1.522 2.079 -1.446", "Ru -1.65 0 2.868", "Si 2.2 -2.01 1.474", "Si 2.2 2.01 1.474", "Si 2.61 0 -2.23", "Si -2.647 0 -2.255", "Si -0.015 -4.007 -0.003", "Si -0.015 4.007 -0.003", "Si -3.176 -1.993 1.435", "Si -3.176 1.993 1.435", "Si -0.511 -2.006 -3.709", "Si -0.511 2.006 -3.709", "Si -0.525 -2.015 3.706", "Si -0.525 2.015 3.706", "Ru 1.931 -1.999 -3.439", "Ru 1.931 1.999 -3.439"]}, "Cl on the Ru site 4c (number 1)": {"place in the crystal, Å": [-5.194, -1.002, -5.264], "nearest atoms, from there": ["Cl 0.587 0 0.221", "Si -1.3 2.046 0.836", "Si -1.3 -2.046 0.836", "Ru -2.605 0 -0.525", "Ru 2.675 0 -0.612", "Ru -1.899 0 2.036", "Ru -0.952 2.041 -1.65", "Ru -0.952 -2.041 -1.65", "Ru 0.838 0 -2.68", "Ru 1.722 -1.965 1.067", "Ru 1.722 1.965 1.067", "Si 1.197 0 2.62", "Si 1.553 -2.076 -1.518", "Si 1.553 2.076 -1.518", "Si -1.615 0 -2.81", "Ru -0.167 1.96 3.098", "Ru -0.167 -1.96 3.098", "Ru -0.005 -3.964 -0.004", "Ru -0.005 3.964 -0.004", "Ru 3.511 0 2.049", "Ru -3.678 2.012 1.072", "Ru -3.678 -2.012 1.072", "Si -3.736 2.002 -1.424", "Si -3.736 -2.002 -1.424", "Si 3.64 0 -2.91", "Si 0.967 -3.975 2.272", "Si 0.967 3.975 2.272"]}, "Cl on the Ru site 4c (number 2)": {"place in the crystal, Å": [-3.512, -3.005, -4.181], "nearest atoms, from there": ["Cl 0.449 0 0.438", "Si -0.11 0 -2.531", "Ru -1.78 0 1.925", "Si -0.835 -2.193 1.244", "Si -0.835 2.193 1.244", "Ru 1.72 -1.956 0.983", "Ru 1.72 1.956 0.983", "Ru -1.674 -1.992 -1.087", "Ru -1.674 1.992 -1.087", "Ru 0.952 -2.059 -1.679", "Ru 0.952 2.059 -1.679", "Ru 0.851 0 2.759", "Si 2.882 0 -0.236", "Si -2.952 0 -0.308", "Ru 2.575 0 -2.701", "Ru -2.579 0 -2.734", "Ru -0.028 -4.036 -0.012", "Ru -0.028 4.036 -0.012", "Ru 3.459 0 2.1", "Ru -3.505 2.02 0.962", "Ru -3.505 -2.02 0.962", "Ru -0.894 -2.002 3.668", "Ru -0.894 2.002 3.668", "Ru 3.599 -2.067 -1.1", "Ru 3.599 2.067 -1.1", "Ru -0.877 -2.007 -3.714", "Ru -0.877 2.007 -3.714"]}}, "run_times": ["r²SCAN relaxation of the perfect crystal in our DFT code (12 atoms): 53 s on 8 vCPUs (AMD EPYC).", "r²SCAN relaxations from several starts, without symmetry, in our DFT code, 4 runs (72 to 73 atoms): 1,136 to 3,957 s each on 16 vCPUs (Intel Xeon, Intel Xeon 6975P-C, Intel Xeon Platinum 8488C).", "r²SCAN relaxation in our DFT code, in which at least one calculation stopped for want of memory, 2 runs: 2,369 to 2,543 s each on 16 vCPUs (AMD EPYC 9755).", "r²SCAN relaxation in our DFT code, 2 runs (193 atoms): 37 to 48 s each on one H100.", "r²SCAN relaxation in our DFT code, 4 runs (192 to 193 atoms): 1,011 to 1,299 s each on 16 vCPUs (AMD EPYC 9755, Intel Xeon 6975P-C).", "r²SCAN search for lower electronic states in our DFT code, 4 runs (72 to 73 atoms): 1,540 to 5,261 s each on 16 vCPUs (Intel Xeon, Intel Xeon 6975P-C, Intel Xeon Platinum 8488C).", "PBEsol stresses of the perfect crystal, for its volume, in our DFT code (12 atoms): 91 s on 8 vCPUs (AMD EPYC).", "PBEsol search for lower electronic states in our DFT code, 4 runs (72 to 73 atoms): 645 to 1,513 s each on 16 vCPUs (Intel Xeon, Intel Xeon 6975P-C).", "RPBE stresses of the perfect crystal, for its volume, in our DFT code (12 atoms): 91 s on 8 vCPUs (AMD EPYC).", "RPBE search for lower electronic states in our DFT code, 4 runs (72 to 73 atoms): 1,015 to 1,743 s each on 16 vCPUs (Intel Xeon, Intel Xeon 6975P-C, Intel Xeon Platinum 8488C).", "r²SCAN residual resistivity in our DFT code, 11 runs (72 to 193 atoms): 285 to 1,234 s each on 16 vCPUs (AMD EPYC, AMD EPYC 9755, Intel Xeon 6975P-C).", "PBEsol residual resistivity in our DFT code, 4 runs (192 to 193 atoms): 390 to 939 s each on 16 vCPUs (AMD EPYC, AMD EPYC 9755).", "RPBE residual resistivity in our DFT code, 4 runs (192 to 193 atoms): 633 to 1,045 s each on 16 vCPUs (AMD EPYC 9755, Intel Xeon, Intel Xeon 6975P-C).", "LAK stresses of the perfect crystal, for its volume, in our DFT code (12 atoms): 105 s on 8 vCPUs (AMD EPYC).", "LAK residual resistivity in our DFT code, in which at least one calculation stopped for want of memory, 4 runs: 343 to 746 s each on 16 vCPUs (AMD EPYC, AMD EPYC 9755, Intel Xeon 6975P-C).", "LAK residual resistivity in our DFT code, 4 runs (192 to 193 atoms): 29 to 36 s each on one H100.", "r²SCAN single point on the perfect supercell in our DFT code, 2 runs (72 to 192 atoms): 28 to 75 s each on 16 vCPUs (AMD EPYC).", "PBEsol single point on the perfect supercell in our DFT code (192 atoms): 55 s on 16 vCPUs (AMD EPYC).", "RPBE single point on the perfect supercell in our DFT code (192 atoms): 49 s on 16 vCPUs (AMD EPYC).", "r²SCAN stresses of the perfect crystal, for its volume, in our DFT code (12 atoms): 103 s on 8 vCPUs (AMD EPYC)."]}